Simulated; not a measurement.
{"formula": "TlMnCrO6", "space_group": "C2", "property": "orbital make-up of the electronic states", "method": {"name": "r²SCAN+U (U = 1.7 eV on Mn and 1 eV on Cr), with Löwdin's projections of the states", "program": "our DFT code", "known_error": "In our tests on eleven compounds of Cr to Ni, VASP's U, which acts on other orbitals than our DFT code's, gave the d states 1 to 9 points more of the valence edge, in one made the lowest empty state another band's, and moved the d states' centre up by up to 0.4 eV and the anion's p down by up to 0.6 in the five where those were compared, while another choice of orbitals often changes a share by 10 to 60% of itself."}, "notes": ["Our DFT code projects the states on free atoms' orbitals, made orthogonal by Löwdin's method, and our own script averages over energy, so counts and shares are approximate.", "A shell's centre is the mean energy of the middle 80% of its filled states, over all its element's atoms, and its marks are the means around their 10% and 90% points. Its count includes its share of the bonds, so a formally empty shell has one too.", "What a shell has below the lowest energy that is counted, as in the 2s bands of N, O and F, is left out, so its count can be short.", "Energies are from the valence-band top, and states are counted down to −12 eV, or −17 for Tl 6s. A shell may have gaps between its marks, so its centre is a mean and needn't be a level. Weight in a distant band can pull a mark far out, and the centre too.", "The U lowers the filled states of the shell that it acts on and raises the empty ones, so these figures depend on its size.", "The shares of the highest filled and the lowest empty state are means over any states that are degenerate with them. Those within 0.3 eV can differ, since a flatter band nearby can outweigh that state.", "The rest of the states lies in shells that aren't named, such as most elements' outer s, or in no orbital, as between the atoms. Most metals' empty p shells aren't projected on, so their neighbours' counts and shares take in part of that weight.", "These states are calculated without spin–orbit coupling, which would split Tl 6p.", "The remaining notes are on the crystal's structure and ground state.", "In our tests on oxides, the gap in r²SCAN with a U missed measured ones by 0.5 eV on average, and was about as often too wide as too narrow.", "r²SCAN+U can choose the wrong magnetic order, or give one to a crystal that really has none."], "caution": "The crystal's structure or ground state is in some doubt; see the notes after the results.", "values": {"filled_shells": {"Tl 6s": {"electrons_per_atom": 0.8, "centre_eV": -5.95, "lower_mark_eV": -7.3, "upper_mark_eV": -2.5}, "Tl 6p": {"electrons_per_atom": 0.6, "centre_eV": -4.09, "lower_mark_eV": -6.0, "upper_mark_eV": -1.5}, "Mn 3d": {"electrons_per_atom": 4.8, "centre_eV": -4.24, "lower_mark_eV": -6.2, "upper_mark_eV": -1.6}, "Cr 3d": {"electrons_per_atom": 3.9, "centre_eV": -3.86, "lower_mark_eV": -6.0, "upper_mark_eV": -0.8}, "O 2p": {"electrons_per_atom": 4.8, "centre_eV": -3.19, "lower_mark_eV": -5.8, "upper_mark_eV": -1.0}}, "shares_within_0.3_eV_of_the_valence_band_top_percent": {"O 2p": 51, "Cr 3d": 37, "Mn 3d": 4, "Tl 6p": 2, "Tl 6s": 1, "the rest": 5}, "shares_within_0.3_eV_of_the_conduction_band_bottom_percent": {"Cr 3d": 45, "O 2p": 44, "Mn 3d": 4, "Tl 6s": 2, "Tl 6p": 1, "the rest": 4}, "shares_of_the_highest_filled_state_percent": {"O 2p": 51, "Cr 3d": 39, "Mn 3d": 3, "Tl 6p": 2, "the rest": 5}, "shares_of_the_lowest_empty_state_percent": {"Cr 3d": 46, "O 2p": 42, "Mn 3d": 4, "Tl 6s": 3, "Tl 6p": 1, "the rest": 5}, "other_spins_edge_below_the_valence_band_top_eV": 0.73, "other_spins_edge_above_the_conduction_band_bottom_eV": 1.09, "top_and_bottom_have_opposite_spins": false}, "structure": {"cell": {"a": 4.923, "b": 8.605, "c": 4.692, "beta": 91.11}, "sites": [["Tl", "2a", 0, 0, 0], ["Mn", "2b", 0, 0.6631, 0.5], ["Cr", "2b", 0, 0.3354, 0.5], ["O", "4c", 0.1257, 0.4951, 0.2817], ["O", "4c", 0.1831, 0.1827, 0.2776], ["O", "4c", 0.1903, 0.8114, 0.2836]], "relaxed_in": "r²SCAN+U (U = 1.7 eV on Mn and 1 eV on Cr)", "starting_structure": "a calculated one from the Alexandria database"}, "ground_state": {"method": "r²SCAN+U", "program": "our DFT code", "energy_above_hull_meV_per_atom": 75, "magnetic_order": "ferromagnetic"}, "notes_on_the_results": {"notes": ["The remaining notes are on the crystal's structure and ground state.", "The electrons with a U may settle in several states, and this is the lowest that a search found in this cell."]}, "run_times": {"this_property": ["Our DFT code, r²SCAN+U single point with density of states (9 atoms, 294 k-points, 2,028-point k-mesh for the density of states, spin-polarised): 78 s on 16 vCPUs (Intel Xeon)."]}}